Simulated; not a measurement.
{"formula": "K2PbPuS4", "space_group": "P2/m", "property": "effective masses", "method": {"name": "r²SCAN+rVV10 without spin–orbit coupling or phonons, as the bare bands' conductivity masses, averaged over each edge's carriers at 300 K", "program": "The DFT code and BoltzTraP2 26.3.1", "known_error": "We have no test on magnets or on bands as narrow as its electrons', whose masses depend strongly on the functional, and whose real carriers often hop as small polarons."}, "notes": ["A carrier's mass is the harmonic mean over directions.", "The distance to the next band is the least at one k-point, among the states within 0.1 eV of the edge.", "The moments are held in their order, which a real crystal may have lost at 300 K. Another order, even of nearly the same energy, can halve or double a heavy mass.", "Values are capped at 50 mₑ. A heavier mass is only rough, and the interpolation's noise can make it far too light.", "In reality an actinide's 5f bands are much changed by spin–orbit coupling and by correlation, which are left out, so the figures for any edge that is made of them are only a rough guide.", "The remaining notes are on the crystal's structure and ground state.", "A partly filled 5f shell has several states in r²SCAN, and a calculation can end in one that is up to 0.1 eV per atom above the lowest, with another gap and another ranking of the magnetic orders.", "r²SCAN puts the filled 5f levels of plutonium too high and the empty ones too low, so the real gap may be much wider than r²SCAN's.", "r²SCAN+rVV10 can choose the wrong magnetic order, or give one to a crystal that really has none."], "caution": "Some of these results are doubtful; see the notes after them.", "structure": {"cell": {"a": 7.267, "b": 4.152, "c": 7.562, "beta": 108.1}, "sites": [["K", "1a", 0, 0, 0], ["K", "1e", 0.5, 0.5, 0], ["Pb", "1f", 0, 0.5, 0.5], ["Pu", "1g", 0.5, 0, 0.5], ["S", "2m", 0.2648, 0, 0.7099], ["S", "2n", 0.2849, 0.5, 0.2964]], "relaxed_in": "r²SCAN+rVV10", "starting_structure": "a calculated one from the Alexandria database"}, "values": {"electron_mass_mₑ": 7.9, "electron_masses_by_direction_mₑ": {"along b": 3.3, "along c": 14, "normal to the bc plane": "over 50"}, "electron_density_of_states_mass_mₑ": 6.0, "effective_density_of_conduction_states_at_300_K_per_cm3": 3.7e+20, "distance_to_the_next_conduction_band_of_its_spin_eV": 0.06, "hole_mass_mₑ": 1.0, "hole_masses_by_direction_mₑ": {"at 6° from a": 0.5, "along b": 1.4, "at 6° from the normal to the ab plane": 4.2}, "hole_density_of_states_mass_mₑ": 1.3, "effective_density_of_valence_states_at_300_K_per_cm3": 3.5e+19, "distance_to_the_next_valence_band_of_its_spin_eV": 0.34}, "ground_state": {"method": "r²SCAN+rVV10", "program": "dft", "energy_above_hull_meV_per_atom": 0, "magnetic_order": "antiferromagnetic"}, "notes_on_the_results": {"notes": ["Electrons: 3.27 mₑ along b, 13.5 along c and 1800 normal to the bc plane, with a harmonic mean of 7.88. Their density-of-states mass, with all bands and valleys, is 6.03 mₑ. At the edge's own wavevector, the next band of its spin lies 0.08 eV higher. Among the states within 0.1 eV of the edge, that vertical distance falls to about 0.06 eV.", "The gap of these bands, 0.40 eV, is well under HSE06's, 0.98, so their edges may be other states than the real ones, or have other shapes.", "The magnetic cell is twice as large as the crystal's primitive cell. That folds the bands, so the next band can be the same one, brought from another wavevector.", "The remaining notes are on the crystal's structure and ground state.", "The ground state's moments on plutonium are the spins alone, without the orbital moments that spin–orbit coupling brings. The real moments on plutonium, and their order, may be quite different, or they may vanish."]}, "run_times": {"this_property": ["r²SCAN+rVV10 single point with band energies, 5 runs (16 atoms, 100 k-points, spin-polarised): from 69 s (bands at 39 k-points) to 2.4 min (bands at 261 k-points) on 16 vCPUs, summing to 8.1 min.", "BoltzTraP2, band interpolation and Boltzmann transport (16 atoms, 12 bands, 493 irreducible k-points): 5 s on 4 vCPUs (AMD EPYC).", "Together these used 2.2 vCPU-hours."]}}